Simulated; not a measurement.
{"formula": "KNa2PuCl6", "space_group": "R3", "property": "relaxed structure and formation energy", "method": {"name": "r²SCAN+U (U = 1 eV on Pu)", "program": "dft", "known_error": "On 18 oxides and halides of Np and Pu in our tests, each left out of the fit of its elements' energies, it missed measured formation enthalpies by 0.04 eV per atom on average, but, partly against estimated enthalpies, it put some halides 0.05 to 0.27 too low."}, "notes": ["A learned potential took the relaxation's first steps, and DFT finished it. No distortion of lower symmetry was looked for, except any that an order of spins or orbitals brings, so the crystal may be unstable against one.", "The values with spin–orbit coupling rest on a further run, with no atom moved and the spins started along c. All the others leave it out.", "The hull is built from a list of measured and predicted phases of these elements, in the same method. Most of those were relaxed by a learned potential and then loosely by DFT, which in a few left the potential's cell as it was.", "The energies of the metals with a U, and of O₂, F₂ and Cl₂, each have a shift that is fitted to measured formation enthalpies.", "The density takes Pu's mass number as 244.", "A label such as Na1 counts that element's sites, in the structure's order.", "The formation energy is relative to bcc K, bcc Na, Pu's fitted energy and Cl₂'s fitted energy.", "Our list of phases has no other structure of this formula, so none was compared.", "The moments on plutonium are the spins alone, without the orbital moment, which opposes the spin and is usually as large or larger. The real moments on plutonium, and their order, may be quite different, or they may vanish. With five 5f electrons plutonium's real moment is about 1 μB at most, and with six it is zero, so a larger spin here doesn't mean a larger real moment.", "Plutonium has no stable isotope, so this crystal is radioactive.", "The formation energy isn't corrected for spin–orbit coupling.", "In our tests on NpO₂ and PuO₂, the gap in r²SCAN+U was 0.9 to 1.4 eV too narrow (against the measured gaps in McCleskey et al., J. Appl. Phys. 113, 013515, 2013).", "With spin–orbit coupling a gap in r²SCAN+U is usually too narrow, so it needn't be nearer the real one than the gap without.", "r²SCAN+U can choose the wrong magnetic order, or give one to a crystal that really has none."], "caution": "Some of these results are doubtful; see the notes after them.", "values": {"formation_energy_eV_per_atom": -2.257, "energy_above_hull_meV_per_atom": 31, "band_gap_eV": 2.05, "gap_is_direct": true, "least_direct_gap_eV": 2.05, "density_g_per_cm3": 3.11, "volume_Å3_per_atom": 28.96, "magnetic_order": "ferromagnetic", "kind_of_order_is_decided_in_this_method": false, "net_moment_μB_per_formula_unit": 5.0, "band_gap_with_spin_orbit_eV": 1.9, "dimensions_of_bonding": 3, "is_polar": true, "nearest_neighbours_Å": {"Pu–Cl": 2.74, "Na–Cl": 2.75, "K–Cl": 3.05}, "neighbours": {"K": "6 Cl (3 at 3.05 and 3 at 3.20 Å) [KCl₆ octahedron, angles 77 to 107°]", "Na1": "6 Cl (3 at 2.75 and 3 at 2.88 Å) [NaCl₆ octahedron, angles 81 to 96°]", "Na2": "6 Cl (3 at 2.80 and 3 at 2.90 Å) [NaCl₆ octahedron, angles 76 to 100°]", "Pu": "6 Cl (3 at 2.74 and 3 at 2.75 Å) [PuCl₆ octahedron, angles 82 to 99°]", "Cl1": "1 Pu at 2.75 Å, 2 Na at 2.80 and 2.88 Å and 1 K at 3.20 Å", "Cl2": "1 Pu at 2.74 Å, 2 Na at 2.75 and 2.90 Å and 1 K at 3.05 Å"}, "shortest_distances_of_other_pairs_Å": {"Na–Pu": 3.83, "K–Na": 3.92}, "lowest_mixture_of_other_formulas": [{"formula": "NaCl", "space_group": "Fm-3m", "share_of_atoms": 0.4, "formation_energy_eV_per_atom": -2.086, "structure_is_from": "the Materials Project"}, {"formula": "K2PuCl5", "space_group": "Pnma", "share_of_atoms": 0.4, "formation_energy_eV_per_atom": -2.403, "structure_is_from": "the Materials Project"}, {"formula": "PuCl3", "space_group": "P6_3/m", "share_of_atoms": 0.2, "formation_energy_eV_per_atom": -2.461, "structure_is_from": "the Materials Project"}], "energy_above_that_mixture_meV_per_atom": 31}, "structure": {"cell": {"a": 7.187, "c": 19.423}, "sites": [["K", "3a", 0, 0, 0], ["Na", "3a", 0, 0, 0.2019], ["Na", "3a", 0, 0, 0.7127], ["Pu", "3a", 0, 0, 0.5154], ["Cl", "9b", 0.0087, 0.3477, 0.7806], ["Cl", "9b", 0.0718, 0.7142, 0.2747]], "relaxed_in": "r²SCAN+U (U = 1 eV on Pu)", "before_relaxation": {"source": "a calculated one from the Alexandria database", "space_group": "R3", "cell": {"a": 7.237, "c": 19.871}, "sites": [["K", "3a", 0, 0, 0], ["Na", "3a", 0, 0, 0.201], ["Na", "3a", 0, 0, 0.7122], ["Pu", "3a", 0, 0, 0.5156], ["Cl", "9b", 0.0011, 0.3482, 0.7793], ["Cl", "9b", 0.0724, 0.7104, 0.2727]]}}, "notes_on_the_results": {"notes": ["Through its 6 Cl, Na1 shares edges with 3 Pu, and corners with 6 Na (Na–Cl–Na 130 to 145°). Through its 6 Cl, Na2 shares a face with 1 Pu, and corners with 6 Na (Na–Cl–Na 130 to 145°) and 3 Pu. Through its 6 Cl, Pu shares a face with 1 Na, edges with 3 Na, and corners with 3 Na. That count leaves out K.", "The magnetic order is undecided, since the lowest states are too close to rank with confidence. The spins lie 7.2 Å or more apart and hardly couple, so they would be paramagnetic at all but the lowest temperatures.", "An order of the f orbitals strains the crystal by up to 0.2% and shifts atoms by up to 0.04 Å, which is averaged out in the structure that is given. Before that averaging, Pu has 6 Cl at 2.73 to 2.77 Å.", "Occupations of the f shells' natural orbitals, out of 1 for each spin, with U = 1 eV on Pu: Pu, majority 1.00, 0.99 × 4, 0.07, 0.06 and minority 0.04 × 2, 0.03, 0.02, 0.01 × 2, 0.00. These 5f orbitals are found without spin–orbit coupling, which would mix them, so the real states are combinations of them.", "The electrons with a U may settle in several states, and this is the lowest that a search found in this cell. The orbitals with a U have less symmetry than the starting structure, and the atoms were free to follow.", "The band gap is direct, at the zone-boundary point k = (0, 0.5, 1). Both edges of the gap belong to the majority spin. The valence bands are as high at the zone-boundary point k = (0.5, 0, 0.5), to within 0.01 eV. Here k is in the reciprocal axes of the conventional cell."]}, "run_times": {"relaxation_and_ground_state": ["The learned potential PET-OMat, first guess at the structure, which DFT may not use (10 atoms): 12 s on 4 vCPUs (Intel Xeon).", "r²SCAN+U single point, 10 runs (10 atoms, spin-polarised): from 41 s (3×3×3 k-mesh, light settings) to 7.7 min (48 k-points) on 4 vCPUs (Intel Xeon), summing to 23 min.", "r²SCAN+U single point, 7 runs (20 atoms, 24 k-points, spin-polarised, light settings): 11 to 40 s each on 16 vCPUs, summing to 3.0 min.", "r²SCAN+U search for the lowest filling of the orbitals, 3 runs (10 atoms, spin-polarised, light settings): from 46 s (12 k-points) to 2.6 min (2×2×2 k-mesh) on 4 vCPUs (Intel Xeon), summing to 5.4 min.", "r²SCAN+U relaxation, 6 runs (spin-polarised): from 92 s (10 atoms, 50 k-points, 7 steps) to 10 min (20 atoms, 72 k-points, 2 steps) on 16 vCPUs, summing to 33 min.", "r²SCAN+U single point with band energies, 2 runs (10 atoms, 144 k-points, spin-polarised): 46 s (bands at 45 k-points) and 69 s (bands at 115 k-points) on 16 vCPUs (Intel Xeon).", "r²SCAN+U single point with band energies (10 atoms, 3×3×3 k-mesh, bands at 19 k-points, spin-polarised): 96 s on 4 vCPUs (Intel Xeon).", "r²SCAN+U+SOC single point with band energies, 2 runs (10 atoms, 3×3×3 k-mesh): 1.9 min (bands at 19 k-points) and 5.2 min (with a search for the band edges over many further k-points) on 16 vCPUs (Intel Xeon).", "Together these used 14 vCPU-hours."]}}